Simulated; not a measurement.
{"title": "Diffusion of Cd through hexagonal VN, by V vacancies", "series": ["Cd in conducting nitrides, on a metal's site", "Guests in hexagonal VN, on the V site"], "method": "Plane-wave PAW DFT in our DFT code, in a neutral periodic cell of the ideal crystal, of fixed size, at 0 K, with no zero-point energy or spin–orbit coupling. The learned potential PET-OMat-S 1.0 proposed starting structures, and gives none of the values. r²SCAN relaxed them with quicker settings: a 2×2×2 k-mesh, a smearing of 0.2 eV, coarser grids, larger cores for a host's late metals, and plane waves that fade out around 390 eV. r²SCAN's energies are single points at those structures, on a 6×6×6 mesh (interpolated from a coarser one) with that cutoff at 510 eV and a search for lower electronic and magnetic states, and are extrapolated from a smearing of 0.1 eV to none. PBEsol, RPBE and optB86b-vdW gave single points on the coarse mesh, with spin only where r²SCAN has moments and with those structures stretched to each one's own lattice, and take r²SCAN's correction for the mesh.", "search": "The potential found 10 forms and tried 36 paths between them. r²SCAN then made 7 relaxations, screened the saddles that could matter by single points, and made 4 climbing-image elastic bands, from bent starts. No saddle's vibrations were calculated. The search allows one vacancy, within 4.8 Å of the guest, and at most one host atom on a wrong site, so it leaves out clusters of vacancies. This is diffusion through the perfect lattice, while in a real film grain boundaries are often much faster.", "definitions": "The migration barrier is the highest saddle of the lowest path found on which the guest can travel without end, over the defect's lowest form. The pair has to travel as a whole, so the vacancy must also get round the guest, or leave it and come back. A binding energy is positive where the two attract. The activation energies are the highest saddle over the lone guest on its site, with and without the cost of making the vacancy, and hold at low temperature while few guests are paired. But where a vacancy costs less than the binding energy, most guests on these sites are paired in equilibrium, so the one with equilibrium vacancies counts from the pair, and equals the migration barrier. Clusters aren't allowed for. A guest that prefers another sort of site has to pay that difference too. A removed host atom goes to a reservoir at either of two limits. Each is where the host meets that pure element (body-centred cubic V; N₂ gas) or, if that comes first, where the other element's vacancies cost nothing. Each method has its own limits, which are named as in r²SCAN. These are outer bounds, which ignore antisites, the host's other compounds and any that the guest would form. A relaxation volume is by how much the defect would swell the crystal at a fixed shape (which the bulk modulus also assumes), and directions are on the conventional cell's three axes.", "known_errors": "Against measurements, the main method's activation energies with equilibrium vacancies, taken at a pure element's chemical potential or midway between the two and not at these records' narrower limits, were 51% off on average (2.25 eV, and at worst 101% too high, for Mo in MoSi₂) for 10 cases in TiC, ZrC, NbC, NiAl, MoSi₂, TiSi₂, CoSi₂ and TiN, and 9 were too high. That misses our mark for the values. The other functionals erred alike. The cell's size and the search's limits explain a part. The rest, which wasn't tested, is probably that real samples are off stoichiometry, and diffuse by clusters of defects or along boundaries. So diffusion in a real film may be many decades faster. The barrier wasn't checked apart from the other terms. In tests, a final mesh 1.6 times as dense moved 9 barriers by 0.01 eV on average (0.4% of their size, and 0.03 eV at most), and 21 vacancies' formation energies by 0.03 eV on average (1.4% of their size, and 0.13 eV at most). Cells of twice the size moved 14 barriers by 0.09 eV on average (3.0% of their size, and 0.39 eV at most), and 12 vacancies' formation energies by 0.07 eV on average (2.3% of their size, and 0.29 eV at most). VASP in our DFT code's place moved 7 barriers by 0.01 eV on average (0.3% of their size, and 0.02 eV at most), and 4 vacancies' formation energies by 0.01 eV on average (0.3% of their size, and 0.02 eV at most). The search can miss a lower path or form. Of 53 routes that a test searched again, twice as hard and with other potentials, 4 ended with a saddle or a resting form over 0.1 eV lower, and 2 with one that much higher, by up to 23% of the barrier. Binding energies are less sure in proportion. The denser mesh moved 7 of them by 0.03 eV on average (9% of their size, and 0.06 eV at most), and the larger cells moved 10 by 0.04 eV (10%, and 0.14 eV at most).", "doubts": ["Some of these results are doubtful; see the notes after them."], "host": {"name": "hexagonal VN", "structure": "WC type", "space_group": "P-6m2 (187)", "r²SCAN lattice constants, Å": [2.728, 2.728, 2.633], "r²SCAN bulk modulus, GPa": 359, "supercell": "128 sites, at least 10.53 Å from their images", "formation energy, eV per atom": {"r²SCAN": -1.35, "PBEsol": -1.38, "RPBE": -0.97, "optB86b-vdW": -1.37}, "r²SCAN mean Bader charges, e": {"V": 1.49, "N": -1.49}, "r²SCAN chemical potentials, in eV from the pure elements'": {"V-rich": {"V": 0.0, "N": -2.71}, "N-rich": {"V": -2.71, "N": 0.0}}}, "values": {"migration barrier, eV": {"r²SCAN": 2.54, "PBEsol": 2.81, "RPBE": 2.53, "optB86b-vdW": 2.69}, "vacancy's formation energy, eV": {"against pure V": {"r²SCAN": 4.66, "PBEsol": 4.79, "RPBE": 4.03, "optB86b-vdW": 4.69}, "V-rich": {"r²SCAN": 4.66, "PBEsol": 4.79, "RPBE": 4.03, "optB86b-vdW": 4.69}, "N-rich": {"r²SCAN": 1.95, "PBEsol": 2.03, "RPBE": 2.08, "optB86b-vdW": 1.96}}, "activation energy with equilibrium vacancies, eV": {"V-rich": {"r²SCAN": 6.49, "PBEsol": 6.97, "RPBE": 5.93, "optB86b-vdW": 6.75}, "N-rich": {"r²SCAN": 3.78, "PBEsol": 4.22, "RPBE": 3.98, "optB86b-vdW": 4.01}}, "binding energy of the lowest pair, eV": {"r²SCAN": 0.7, "PBEsol": 0.63, "RPBE": 0.63, "optB86b-vdW": 0.63}, "activation energy at a fixed concentration of vacancies, eV": {"r²SCAN": 1.83, "PBEsol": 2.18, "RPBE": 1.9, "optB86b-vdW": 2.06}, "r²SCAN binding energy of a pair 4.72 Å apart, partly with the quicker settings, eV": 0.03, "the path's highest hop that moves the guest": {"in which": "the guest moves 2.51 Å", "its top over the lowest pair, eV": {"r²SCAN": 1.24, "PBEsol": 1.43, "RPBE": 1.24, "optB86b-vdW": 1.37}}, "directions": "That barrier is for travel within the (0 0 1) plane or any equivalent. A vacancy that goes further than 4.8 Å from the guest wasn't tried, and might open more directions at that barrier.", "migration barrier in all three dimensions (an upper bound), eV": {"r²SCAN": 2.96, "PBEsol": 3.09, "RPBE": 2.8, "optB86b-vdW": 2.98}, "agreement": "r²SCAN, PBEsol, RPBE and optB86b-vdW put the migration barrier from 2.53 to 2.81 eV, a spread of 11% of r²SCAN's value."}, "rates": {"about": "Each is log₁₀ of a rate in s⁻¹, as ν exp(−E/kT) with that functional's energy. ν is 6 THz, the frequency in a sine-shaped well of the limiting hop's r²SCAN height, length and mass. That leaves out the entropy and the number of equivalent hops, which can add two or more decades, and an error of 0.1 eV is 0.75 decades at 400 °C.", "one pair's passages over the highest saddle": {"100 °C": {"r²SCAN": -21.5, "PBEsol": -25.2, "RPBE": -21.4, "optB86b-vdW": -23.5}, "400 °C": {"r²SCAN": -6.2, "PBEsol": -8.3, "RPBE": -6.1, "optB86b-vdW": -7.3}, "800 °C": {"r²SCAN": 0.9, "PBEsol": -0.4, "RPBE": 0.9, "optB86b-vdW": 0.2}}}, "the lowest form, in r²SCAN": {"form": "The guest is on a site of V, 0.11 Å from its centre. Empty site: V (2.6 Å from the guest).", "guest's nearest atoms' distances, Å": {"N": [2.16, 2.16, 2.22, 2.22, 2.28, 2.28], "V": [2.64, 2.64, 2.66, 2.74, 2.81]}, "guest's Bader charge, e": 0.99, "guest's Bader volume, Å³": 11.7, "guest's moment, μB": 0.01, "relaxation volume, Å³": 5.8, "atoms around the guest (x y z from it, Å)": "N 1.31 -0.90 1.47; N 1.31 -0.90 -1.47; N -0.10 1.72 -1.40; N -0.10 1.72 1.40; N -1.58 -0.84 1.40; N -1.58 -0.85 -1.40; V -0.11 -0.01 2.63; V -0.11 -0.01 -2.63; V 1.28 -2.34 0.00; V 1.29 2.42 0.00; V -1.50 -2.38 0.00; V -1.46 2.41 0.00; V -2.87 -0.02 0.00; N 2.61 1.67 1.36; N 2.61 1.67 -1.36; N -0.11 -3.15 1.31; N -0.11 -3.15 -1.31; N -2.83 1.58 1.31; N -2.83 1.58 -1.31"}, "the highest saddle, in r²SCAN": {"on a hop in which": "an atom of V moves 2.65 Å", "that atom's nearest atoms' distances, Å": {"N": [1.85, 1.85, 2.16, 2.16, 2.38, 2.38], "V": [2.23]}, "guest's nearest atoms' distances, Å": {"N": [2.17, 2.17, 2.22, 2.22, 2.27, 2.27], "V": [2.64, 2.64, 2.68, 2.75]}, "guest's Bader charge, e": 0.98, "guest's Bader volume, Å³": 11.6, "guest's moment, μB": 0.01, "relaxation volume, Å³": 8.9, "atoms around the guest (x y z from it, Å)": "N 1.30 -0.90 1.48; N 1.30 -0.90 -1.48; N -0.12 1.72 1.40; N -0.12 1.72 -1.40; N -1.57 -0.85 -1.41; N -1.57 -0.85 1.41; V -0.12 -0.01 2.64; V -0.12 -0.01 -2.64; V 1.28 -2.35 0.00; V 1.24 2.45 0.00; V -1.50 -2.39 0.00; V -2.83 -0.02 0.00; V -1.49 2.41 0.00; N 2.52 1.62 1.39; N 2.52 1.62 -1.39; N -0.11 -3.15 1.30; N -0.11 -3.15 -1.30; N -2.83 1.57 1.30; N -2.83 1.57 -1.30"}, "path": {"about": "Energies here are r²SCAN's with the quicker settings, over form A, which is the lowest with the final ones. These hops can be repeated without end, and each round advances the guest by 2.36 Å along [1 -1 0] on average.", "forms": {"A": {"energy, eV": 0.0, "form": "The guest is on a site of V, 0.11 Å from its centre. Empty site: V (2.6 Å from the guest)."}, "B": {"energy, eV": 0.76, "form": "The guest is on a site of V, 0.0 Å from its centre. Empty site: V (4.7 Å from the guest)."}}, "hops": [{"from": "A", "to": "B", "in which": "an atom of V moves 2.65 Å", "top, eV": 2.64}, {"from": "B", "to": "A", "in which": "an atom of V moves 2.65 Å", "top, eV": 2.64}, {"from": "A", "to": "A", "in which": "an atom of V moves 2.66 Å", "top, eV": 2.05}, {"from": "A", "to": "A", "in which": "the guest moves 2.51 Å", "top, eV": 1.32}]}, "notes_on_the_results": {"doubts": ["The final run for the highest saddle fell 0.14 eV into another electronic or magnetic state, and the atoms weren't relaxed again."]}, "run_times": ["r²SCAN relaxation of the perfect supercell, in our DFT code (128 atoms): 50 s on 16 vCPUs (AMD EPYC).", "r²SCAN single points at the full cutoff, on the fine mesh with a search for lower electronic states, and on the coarse mesh, in our DFT code, 2 runs (127 to 128 atoms): 379 to 614 s each on 32 vCPUs (AMD EPYC).", "single points in PBEsol, RPBE, optB86b-vdW, in our DFT code, 2 runs (127 to 128 atoms): 97 to 128 s each on 8 vCPUs (AMD EPYC).", "relaxations of a reference crystal or molecule in each functional, in our DFT code, 8 runs (1 to 2 atoms): 8 to 26 s each on 8 vCPUs (AMD EPYC).", "a search for forms and paths with the learned potential PET-OMat-S 1.0, which only proposes structures (127 atoms): 439 s on 8 vCPUs (AMD EPYC).", "a stretch of the search for the lowest path, which is many r²SCAN relaxations and elastic bands, in our DFT code (127 atoms): 102 s on one H100.", "r²SCAN single points at the full cutoff, on the fine mesh with a search for lower electronic states, and on the coarse mesh, in our DFT code, 5 runs (127 to 128 atoms): 74 to 109 s each on one H100.", "single points in PBEsol, RPBE, optB86b-vdW, in our DFT code, 2 runs (127 to 128 atoms): 39 to 122 s each on one H100.", "a search for single sites' forms with the learned potential PET-OMat-S 1.0, which only proposes structures, 2 runs (127 to 128 atoms): 62 to 734 s each on 4 vCPUs (AMD EPYC).", "r²SCAN relaxations of one site, in our DFT code, 2 runs (127 to 128 atoms): 66 to 84 s each on 8 vCPUs (AMD EPYC, AMD EPYC 9755)."]}